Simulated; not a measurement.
{"formula": "SrLaCuTeS2", "space_group": "Cmcm", "property": "electronic permittivity and Born charges", "method": {"name": "HSE06 perturbation theory, with the ions held, on the structure from r²SCAN+rVV10", "program": "dft", "known_error": "In our tests of HSE06 on 19 crystals without moments, the electronic permittivity was typically 2% from the measured one, and at worst 35% too low."}, "notes": ["The indices and the reflectance, at normal incidence, hold well below the gap and above the vibrations, and the polarisability is by Clausius and Mossotti's relation. A single permittivity is a mean over directions, and the single index and the reflectance follow from the mean electronic permittivity. The principal indices are listed lowest first, and the birefringence is their spread.", "Tensors have x along a and y in the plane of a and b, and a Born tensor is that of the atom at its site's listed position, with a row for each direction of the field.", "The structure's stability wasn't tested in HSE06.", "The values leave out spin–orbit coupling.", "The remaining notes are on the crystal's structure and ground state.", "r²SCAN+rVV10 puts Cu's and Ag's filled d levels too high, so such a compound's gap is typically 0.6 to 1.1 eV too narrow, and can close."], "caution": "Some of these results are doubtful; see the notes after them.", "structure": {"cell": {"a": 4.138, "b": 13.833, "c": 11.564}, "sites": [["Sr", "4c", 0, 0.2147, 0.25], ["La", "4a", 0, 0, 0], ["Cu", "4c", 0, 0.5202, 0.25], ["Te", "4c", 0, 0.9012, 0.25], ["S", "8f", 0, 0.3767, 0.5912]], "relaxed_in": "r²SCAN+rVV10", "starting_structure": "a calculated one from the Open Quantum Materials Database"}, "values": {"electronic_permittivity": 5.7, "refractive_index": 2.39, "principal_refractive_indices": [2.244, 2.441, 2.47], "birefringence": 0.226, "reflectance_below_the_gap": 0.168, "electronic_polarisability_Å3_per_formula_unit": 24.1, "electronic_permittivity_tensor": [[6.1, 0, 0], [0, 5.04, 0], [0, 0, 5.96]], "born_charges_e": [{"site": "Sr", "mean": 2.7, "tensor": [[2.85, 0, 0], [0, 3.36, 0], [0, 0, 1.88]]}, {"site": "La", "mean": 3.86, "tensor": [[4.45, 0, 0], [0, 2.06, -0.02], [0, 0.52, 5.07]]}, {"site": "Cu", "mean": 0.39, "tensor": [[0.5, 0, 0], [0, 0.47, 0], [0, 0, 0.21]]}, {"site": "Te", "mean": -2.12, "tensor": [[-1.85, 0, 0], [0, -1.9, 0], [0, 0, -2.62]]}, {"site": "S", "mean": -2.41, "tensor": [[-2.97, 0, 0], [0, -1.99, 0.4], [0, 0.64, -2.27]]}]}, "ground_state": {"method": "r²SCAN+rVV10", "program": "dft", "energy_above_hull_meV_per_atom": 80, "magnetic_order": "none"}, "notes_on_the_results": {"notes": ["Those differ slightly, which adds to the error of any difference between the runs, and can by itself fail a check.", "The field's k-mesh was a little too coarse. So HSE06's response is corrected by two thirds of the change that r²SCAN shows from that mesh to a converged one, since HSE06's electronic permittivity changed by about that share in our tests. Uncorrected, the mean electronic permittivity is 5.60.", "Where the gap without exact exchange is narrow or closed, as it is here, HSE06's electronic permittivity can be far off."]}, "run_times": {"this_property": ["HSE06 single point (12 atoms, 24 k-points): 12 s on 16 vCPUs (AMD EPYC).", "HSE06 DFPT permittivity and Born charges with their ground state (12 atoms, 24 k-points): 15 min on 32 vCPUs (Intel Xeon).", "r²SCAN DFPT permittivity and Born charges with their ground state (12 atoms, 24 k-points): 96 s on 16 vCPUs (Intel Xeon).", "r²SCAN DFPT permittivity and Born charges with their ground state (12 atoms, 80 k-points, 240-point k-mesh for the density and further k-points of its own for the field's response): 3.4 min on 16 vCPUs (Intel Xeon).", "Together these used 9.6 vCPU-hours."]}}